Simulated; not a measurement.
{"material": "amorphous Si₇₈Al₂₂ oxynitride with 60% N", "family": "silicate glasses and oxynitrides", "design": {"base": "Si", "second": "Al", "second_percent": 22, "third": null, "third_percent": 0, "fourth": null, "fourth_percent": 0, "nitrogen": 60}, "nominal_atomic_percent": {"Al": 8.97, "N": 35.55, "O": 23.7, "Si": 31.79}, "method": "One cell of this glass, which learned potentials quenched from the melt and DFT then relaxed. One cell's values scatter about the glass's. Springs kept the hot anions from pairing. So fast a quench leaves more disorder than a real glass has, and the composition may really crystallise or unmix. VASP then calculated the cells in r²SCAN+rVV10 at one k-point, without spin. A learned potential proposes how the ions follow a strain or a field, and directions in which it slides are pinned. That can leave one cell's modulus a fifth too high. The moduli are Voigt's averages, an upper bound. Neighbours are counted within 1.32 times the cation's usual distance to its three nearest anions, and their means are over the cations. The mean bond length averages each kind of bond's median. The formation energy is from the elements' crystals and molecules, with no correction. The electrons' responses are plain r²SCAN's. The spectrum is of independent electrons on a finer mesh, with the empty bands raised by HSE06's shift. Tauc's line is fitted where α is 30,000 to 200,000 per cm, and no gap is given where it ends well below the cells' lowest transitions. The index is at 633 nm, from ε∞ in a finite field, with that spectrum's dispersion.", "check_against_measurements": {"summary": "Against measurements on dense films and bulk glasses of oxides and oxynitrides, this method's mean error, and its root-mean-square error in a change, were: density 1% low and 5% (45 cases); Young's modulus 18% low and 21% (29 cases); index 1% high and 3% (34 cases); dielectric constant κ 3% low and 37% (76 cases); Tauc gap 13% low and 23% (31 cases, and 1 with no value). Over amorphous materials of all sorts, they were 1% high and 2% for 50 bond lengths, and 1% high and 13% for 53 coordination numbers. No formation energy or thermal conductivity was compared.", "properties": {"density": {"bar": "met", "least_change_taken_as_resolved": "12%"}, "Young's modulus": {"bar": "missed, with an error in a change of 21% (23% among films), against a bar of 11% and 64% for predicting no change", "least_change_taken_as_resolved": "26%"}, "refractive index": {"bar": "missed, with an error in a change of 4.1% among films, against a bar of 3.5% and 19% for predicting no change", "least_change_taken_as_resolved": "7%"}, "dielectric constant κ": {"bar": "missed, with an error in a change of 37% (45% among films), against a bar of 15% and 90% for predicting no change", "least_change_taken_as_resolved": "57%"}, "Tauc gap": {"bar": "missed, with an error in a change of 23%, against a bar of 9% and 39% for predicting no change", "least_change_taken_as_resolved": "26%"}, "mean bond length": {"bar": "missed, with an error in a change of 2.7% among films, against a bar of 2% and 22% for predicting no change", "least_change_taken_as_resolved": "4%"}, "mean coordination number": {"bar": "missed, with an error in a change of 13% (15% among films), against a bar of 10% and 69% for predicting no change", "least_change_taken_as_resolved": "17%"}}}, "atoms_in_the_cell": {"Al": 8, "N": 34, "O": 23, "Si": 31}, "density_g_per_cm3": 2.976, "youngs_modulus_gpa": 204.144, "mean_coordination": 4.077, "mean_bond_length_angstrom": 1.736, "formation_energy_ev_per_atom": -1.82, "static_dielectric_constant": 7.673, "refractive_index": 1.858, "tauc_gap_ev": 5.146, "bulk_modulus_gpa": 139.259, "shear_modulus_gpa": 81.288, "electronic_dielectric_constant": 3.375, "hse06_gap_between_levels_at_gamma_ev": 4.443, "failures": [], "structure_from_the_learned_potential": {"cubic_cell_side_angstrom": 10.253, "positions_angstrom": {"Al": [[8.329, 8.496, 4.237], [9.386, 7.86, 6.871], [9.79, 9.499, 1.605], [7.982, 5.918, 5.444], [0.548, 4.117, 4.337], [4.406, 3.984, 0.944], [8.228, 5.068, 0.049], [2.278, 5.185, 9.005]], "N": [[4.683, 2.203, 0.175], [0.641, 3.51, 2.634], [1.481, 1.017, 3.842], [5.175, 1.52, 2.752], [7.252, 10.031, 3.762], [9.462, 1.021, 2.217], [4.552, 9.26, 4.37], [3.557, 7.469, 2.243], [5.897, 10.11, 6.706], [6.954, 8.672, 8.856], [0.98, 7.702, 6.585], [5.796, 4.352, 2.074], [7.59, 2.546, 2.945], [1.285, 4.762, 7.548], [5.093, 9.603, 1.622], [7.096, 0.752, 0.739], [9.08, 3.401, 7.567], [7.122, 2.364, 5.973], [0.073, 1.507, 9.115], [2.028, 3.324, 5.245], [5.427, 7.321, 7.422], [0.854, 6.236, 1.919], [9.569, 6.762, 4.292], [1.959, 7.968, 3.972], [5.239, 2.571, 7.515], [8.35, 5.592, 1.79], [3.286, 9.349, 7.167], [6.389, 5.089, 6.29], [9.316, 1.566, 5.016], [7.692, 1.1, 8.436], [1.336, 0.875, 6.365], [8.393, 3.151, 0.098], [7.75, 7.974, 5.979], [1.392, 3.968, 10.189]], "O": [[3.816, 1.203, 5.641], [9.181, 9.609, 10.132], [3.901, 4.294, 9.318], [3.726, 5.124, 6.694], [9.111, 6.059, 6.926], [7.017, 6.131, 3.981], [5.209, 3.4, 4.596], [9.875, 9.314, 4.732], [2.694, 1.79, 8.664], [1.15, 8.89, 1.464], [8.921, 8.198, 2.375], [9.589, 5.513, 9.311], [6.145, 7.138, 1.865], [3.047, 4.621, 1.787], [6.805, 5.868, 9.544], [4.744, 7.543, 10.016], [1.491, 9.562, 8.713], [1.619, 1.52, 1.055], [9.431, 9.42, 7.649], [4.354, 6.733, 4.936], [9.139, 4.199, 5.084], [1.482, 5.593, 4.989], [2.446, 6.959, 8.799]], "Si": [[0.877, 7.171, 4.963], [8.258, 1.155, 3.697], [0.813, 1.819, 2.472], [5.038, 6.097, 6.289], [5.871, 3.52, 6.089], [4.289, 2.725, 8.888], [6.012, 7.179, 9.066], [1.852, 7.651, 2.243], [4.386, 9.937, 5.934], [9.876, 4.931, 7.848], [2.353, 1.725, 5.153], [6.513, 1.361, 7.215], [7.533, 10.073, 9.62], [2.243, 4.679, 6.19], [5.916, 3.018, 3.166], [8.725, 2.869, 5.963], [10.154, 10.093, 8.866], [1.447, 4.592, 1.571], [5.388, 0.974, 1.122], [8.124, 2.052, 1.366], [6.771, 5.746, 2.448], [3.675, 7.822, 3.943], [8.804, 2.377, 8.89], [1.377, 2.32, 9.904], [2.29, 0.421, 7.642], [2.15, 8.097, 7.724], [9.48, 6.58, 2.536], [4.873, 7.953, 1.316], [6.595, 8.568, 7.09], [0.326, 0.446, 5.06], [5.585, 10.129, 3.257]]}}, "structure_relaxed_by_dft": {"cubic_cell_side_angstrom": 10.251, "positions_angstrom": {"Al": [[8.331, 8.499, 4.239], [9.379, 7.859, 6.873], [9.785, 9.5, 1.603], [7.991, 5.906, 5.441], [0.554, 4.116, 4.336], [4.4, 3.99, 0.935], [8.225, 5.066, 0.044], [2.282, 5.185, 9.005]], "N": [[4.681, 2.202, 0.173], [0.646, 3.507, 2.632], [1.488, 1.018, 3.837], [5.173, 1.519, 2.758], [7.246, 10.026, 3.767], [9.458, 1.024, 2.22], [4.557, 9.245, 4.374], [3.554, 7.476, 2.238], [5.899, 10.105, 6.712], [6.949, 8.67, 8.861], [0.974, 7.714, 6.584], [5.791, 4.346, 2.066], [7.583, 2.549, 2.952], [1.295, 4.745, 7.547], [5.087, 9.604, 1.621], [7.094, 0.756, 0.74], [9.083, 3.4, 7.558], [7.123, 2.364, 5.969], [0.074, 1.513, 9.113], [2.046, 3.328, 5.228], [5.424, 7.321, 7.421], [0.85, 6.238, 1.922], [9.559, 6.77, 4.292], [1.957, 7.959, 3.971], [5.236, 2.566, 7.513], [8.341, 5.602, 1.781], [3.284, 9.343, 7.165], [6.401, 5.089, 6.304], [9.313, 1.56, 5.016], [7.698, 1.098, 8.431], [1.344, 0.878, 6.358], [8.387, 3.155, 0.099], [7.745, 7.965, 5.976], [1.39, 3.972, 10.181]], "O": [[3.821, 1.194, 5.634], [9.181, 9.617, 10.134], [3.904, 4.299, 9.319], [3.736, 5.117, 6.7], [9.125, 6.057, 6.916], [7.017, 6.096, 3.985], [5.211, 3.413, 4.602], [9.875, 9.316, 4.716], [2.695, 1.787, 8.659], [1.147, 8.895, 1.465], [8.913, 8.204, 2.376], [9.588, 5.512, 9.307], [6.139, 7.148, 1.891], [3.047, 4.63, 1.782], [6.794, 5.86, 9.55], [4.738, 7.531, 10.018], [1.486, 9.564, 8.716], [1.621, 1.518, 1.048], [9.426, 9.412, 7.653], [4.345, 6.727, 4.939], [9.141, 4.203, 5.078], [1.471, 5.59, 4.996], [2.434, 6.96, 8.812]], "Si": [[0.873, 7.169, 4.965], [8.25, 1.156, 3.704], [0.818, 1.816, 2.468], [5.043, 6.093, 6.289], [5.873, 3.523, 6.097], [4.291, 2.725, 8.887], [6.007, 7.177, 9.065], [1.851, 7.654, 2.242], [4.392, 9.928, 5.936], [9.885, 4.927, 7.843], [2.359, 1.724, 5.147], [6.515, 1.36, 7.211], [7.531, 10.074, 9.621], [2.252, 4.672, 6.188], [5.909, 3.023, 3.169], [8.728, 2.866, 5.955], [10.15, 10.101, 8.862], [1.444, 4.595, 1.568], [5.384, 0.978, 1.126], [8.119, 2.059, 1.371], [6.761, 5.74, 2.446], [3.672, 7.814, 3.939], [8.8, 2.383, 8.886], [1.376, 2.326, 9.9], [2.292, 0.418, 7.638], [2.149, 8.093, 7.721], [9.471, 6.581, 2.535], [4.871, 7.955, 1.315], [6.6, 8.565, 7.09], [0.333, 0.446, 5.054], [5.581, 10.123, 3.261]]}}, "run_times": ["melt and quench on the learned potential PET-MAD-S 1.6 (with VASP's single points, to correct its pressure), 6 runs (96 to 101 atoms): 6,242 to 6,623 s each on 4 vCPUs (AMD EPYC).", "r²SCAN+rVV10 relaxation in VASP, 6 runs (96 to 101 atoms): 208 to 578 s each on 16 vCPUs (AMD EPYC).", "r²SCAN response to a field in VASP, 4 runs (96 to 98 atoms): 532 to 893 s each on 16 vCPUs (AMD EPYC, Intel Xeon).", "r²SCAN+rVV10 force constants in VASP, 4 runs (96 to 98 atoms): 426 to 963 s each on 16 vCPUs (AMD EPYC).", "r²SCAN+rVV10 elastic constants in VASP, 6 runs (96 to 101 atoms): 458 to 987 s each on 16 vCPUs (AMD EPYC, Intel Xeon).", "HSE06 levels in VASP, 4 runs (96 to 98 atoms): 93 to 128 s each on 16 vCPUs (AMD EPYC).", "r²SCAN optical spectrum in VASP, 4 runs (96 to 98 atoms): 290 to 512 s each on 16 vCPUs (AMD EPYC, Intel Xeon)."]}